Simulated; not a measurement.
{"formula": "Rb2NaLiS2", "space_group": "Ibam", "property": "band gap", "method": {"name": "HSE06, without phonons or spin–orbit coupling, but for the values that name the coupling", "program": "dft", "known_error": "In our tests on 150 semiconductors to which it gave 1 to 4 eV, HSE06 missed the measured gap by 0.3 eV on average, and was up to about 1 eV too narrow in ionic ones."}, "notes": ["Coordinates of k are in the reciprocal axes of the conventional cell."], "structure": {"cell": {"a": 6.465, "b": 14.574, "c": 6.41}, "sites": [["Rb", "8j", 0.2501, 0.3269, 0], ["Na", "4a", 0, 0, 0.25], ["Li", "4b", 0.5, 0, 0.25], ["S", "8j", 0.2288, 0.5952, 0]], "relaxed_in": "r²SCAN+rVV10", "starting_structure": "a calculated one from the Alexandria database"}, "values": {"band_gap_eV": 3.68, "gap_type": "indirect", "valence_top_at": "zone-boundary point k = (0, 1, 0)", "conduction_bottom_at": "Γ", "least_direct_gap_eV": 3.76, "least_direct_gap_at": "Γ", "band_gap_with_spin_orbit_eV": 3.66}, "ground_state": {"method": "r²SCAN+rVV10", "program": "dft", "energy_above_hull_meV_per_atom": 11, "band_gap_eV": 3.18, "magnetic_order": "none"}, "notes_on_the_results": {"notes": ["The gap with spin–orbit coupling is HSE06's, less the 0.02 eV that the coupling takes from the gap in r²SCAN on this structure."]}, "run_times": {"this_property": ["HSE06 single point with band energies (12 atoms, 16 k-points, bands at 3 k-points): 23 s on 16 vCPUs (Intel Xeon).", "r²SCAN single point, 2 runs (12 atoms): 12 s (32 k-points) and 18 s (128 k-points) on 4 vCPUs (Intel Xeon).", "r²SCAN single point with band energies (12 atoms, 32 k-points, bands at 60 k-points): 10 s on 16 vCPUs (Intel Xeon).", "r²SCAN single point with band energies (12 atoms, 32 k-points, bands at 8 k-points): 9 s on 4 vCPUs (Intel Xeon).", "r²SCAN+SOC single point with band energies (12 atoms, 32 k-points, with a search for the band edges over many further k-points): 14 s on 16 vCPUs (Intel Xeon).", "Together these used 15 vCPU-minutes.", "Of these, the runs added for a study of the band edges with spin–orbit coupling (methods run: r²SCAN, r²SCAN+SOC) used 9.0 vCPU-minutes.", "A calculation may also rest on runs that weren't added for it."]}}